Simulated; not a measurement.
{"material": "amorphous Ca₂La₂O₅ on 4H-SiC", "family": "amorphous insulators on GaN and silicon carbide", "design": {"channel": "4H-SiC", "host": "Ca", "guest": "La", "share": 0.5, "nitrogen": 0}, "what": "one periodic stack of amorphous Ca₂La₂O₅ and 4H-SiC(0001), with two interfaces", "formula": "Ca20La20C120H24O62Si120", "method": "Quenched from the melt with the learned potential PET-MAD, and partly relaxed in r²SCAN with the channel's inner planes held. The barriers use this stack's line-up, HSE06 edges for the channel, and dielectric-dependent PBE0 edges for the vibrating glass. The channel is two mirrored halves, whose backs are capped with hydrogen and face each other across a gap.", "check_against_measurements": {"summary": "Barriers for holes were compared with 18 photoemission values from three groups, mostly of simple oxides on GaN. A change of insulator within one group's values was 0.63 eV off, against 1.03 eV for predicting no change, but among the metal oxides alone it was hardly better than predicting no change. Barriers for electrons failed the same check (1.6 eV off, no better than no change), and oxynitrides, the interface's own dipole and the other properties are unchecked.", "properties": {"barrier for holes": {"bar": "missed, with an error in a change of 0.63 eV, where 0.5 was allowed and predicting no change gives 1.03", "least_change_taken_as_resolved": "0.65 eV"}}, "failed": {"barrier for electrons": "an error in a change of 1.63 eV, against a bar of 0.50 and 1.60 for predicting no change"}}, "known_limit": "Against 12 measured cases on GaN and SiC, ten of this method's conduction edges were within about 0.8 eV, as often high as low. MgO's was about 3 eV too low, and that of an oxide of Al and Ti 1.5 eV too high. So a change in the barrier for electrons between insulators was no better than predicting none.", "caveats": ["By our own rule, a cell is partly crystallised if its cations' strongest Bragg peak is over half a perfect crystal's. Glassy ones have 0.15 to 0.4 of it, and some lie between.", "The hybrid's gaps of these glasses can miss those of real films by about 2 eV either way. Silica's is 9.9 eV against a measured 8.9 (Afanas'ev and Stesmans, 2000), and MgO's barriers on GaN are 2.3 eV for holes and 0.1 for electrons, against a measured 1.2 and 2.8 (Supardan and colleagues, 2019)."], "quench_ps": 13.8, "partly_crystallised": false, "strongest_bragg_peak_of_the_cations": 0.372, "barriers_ev": {"electrons": 0.108, "holes": 1.811}, "r2scan_gap_at_one_k_point_ev": 1.423, "largest_force_left_ev_angstrom": 0.082, "structure_from_learned_potential": {"lattice_angstrom": [[9.228, 5.328, 0.0], [-9.228, 5.328, 0.0], [0.0, 0.0, 47.703]], "sites_fractional": [["Si", 0.9931, 0.4998, 0.5741], ["Si", 0.1656, 0.8311, 0.5765], ["Si", 0.0014, 0.0036, 0.5765], ["Si", 0.1659, 0.3378, 0.5762], ["Si", 0.3285, 0.6645, 0.5749], ["Si", 0.3339, 0.1742, 0.575], ["Si", 0.5078, 0.5036, 0.5759], ["Si", 0.6666, 0.8339, 0.5746], ["Si", 0.498, 0.0001, 0.5767], ["Si", 0.6606, 0.3254, 0.5746], ["Si", 0.834, 0.6714, 0.5694], ["Si", 0.8332, 0.1659, 0.5752], ["C", 0.163, 0.6657, 0.5613], ["C", 0.332, 0.0016, 0.5629], ["C", 0.1651, 0.1698, 0.562], ["C", 0.3365, 0.501, 0.5624], ["C", 0.4977, 0.8335, 0.5622], ["C", 0.5007, 0.3355, 0.561], ["C", 0.6661, 0.6695, 0.5601], ["C", 0.8342, 0.9997, 0.5616], ["C", 0.6647, 0.1627, 0.5615], ["C", 0.827, 0.4979, 0.5605], ["C", 0.004, 0.8383, 0.5616], ["C", 0.9989, 0.3352, 0.5616], ["Si", 0.1663, 0.6667, 0.522], ["Si", 0.3333, 0.0002, 0.5227], ["Si", 0.1661, 0.1673, 0.5224], ["Si", 0.3339, 0.4998, 0.5225], ["Si", 0.4996, 0.8338, 0.5223], ["Si", 0.4998, 0.3337, 0.5219], ["Si", 0.6661, 0.6668, 0.5211], ["Si", 0.8337, 0.0001, 0.5222], ["Si", 0.6658, 0.1654, 0.5221], ["Si", 0.832, 0.4993, 0.5212], ["Si", 0.0013, 0.8348, 0.5217], ["Si", 0.0001, 0.3336, 0.5221], ["C", 0.1667, 0.5, 0.5086], ["C", 0.3333, 0.8333, 0.5086], ["C", 0.1667, 1.0, 0.5086], ["C", 0.3333, 0.3333, 0.5086], ["C", 0.5, 0.6667, 0.5086], ["C", 0.5, 0.1667, 0.5086], ["C", 0.6667, 0.5, 0.5086], ["C", 0.8333, 0.8333, 0.5086], ["C", 0.6667, 1.0, 0.5086], ["C", 0.8333, 0.3333, 0.5086], ["C", 0.0, 0.6667, 0.5086], ["C", 0.0, 0.1667, 0.5086], ["Si", 0.1667, 0.5, 0.4689], ["Si", 0.3333, 0.8333, 0.4689], ["Si", 0.1667, 1.0, 0.4689], ["Si", 0.3333, 0.3333, 0.4689], ["Si", 0.5, 0.6667, 0.4689], ["Si", 0.5, 0.1667, 0.4689], ["Si", 0.6667, 0.5, 0.4689], ["Si", 0.8333, 0.8333, 0.4689], ["Si", 0.6667, 1.0, 0.4689], ["Si", 0.8333, 0.3333, 0.4689], ["Si", 0.0, 0.6667, 0.4689], ["Si", 0.0, 0.1667, 0.4689], ["C", 0.1667, 0.6667, 0.4557], ["C", 0.3333, 0.0, 0.4557], ["C", 0.1667, 0.1667, 0.4557], ["C", 0.3333, 0.5, 0.4557], ["C", 0.5, 0.8333, 0.4557], ["C", 0.5, 0.3333, 0.4557], ["C", 0.6667, 0.6667, 0.4557], ["C", 0.8333, 0.0, 0.4557], ["C", 0.6667, 0.1667, 0.4557], ["C", 0.8333, 0.5, 0.4557], ["C", 0.0, 0.8333, 0.4557], ["C", 0.0, 0.3333, 0.4557], ["Si", 0.1667, 0.6667, 0.4161], ["Si", 0.3333, 0.0, 0.4161], ["Si", 0.1667, 0.1667, 0.4161], ["Si", 0.3333, 0.5, 0.4161], ["Si", 0.5, 0.8333, 0.4161], ["Si", 0.5, 0.3333, 0.4161], ["Si", 0.6667, 0.6667, 0.4161], ["Si", 0.8333, 0.0, 0.4161], ["Si", 0.6667, 0.1667, 0.4161], ["Si", 0.8333, 0.5, 0.4161], ["Si", 0.0, 0.8333, 0.4161], ["Si", 0.0, 0.3333, 0.4161], ["C", 1.0, 0.5, 0.403], ["C", 0.1667, 0.8333, 0.403], ["C", 0.0, 0.0, 0.403], ["C", 0.1667, 0.3333, 0.403], ["C", 0.3333, 0.6667, 0.403], ["C", 0.3333, 0.1667, 0.403], ["C", 0.5, 0.5, 0.403], ["C", 0.6667, 0.8333, 0.403], ["C", 0.5, 1.0, 0.403], ["C", 0.6667, 0.3333, 0.403], ["C", 0.8333, 0.6667, 0.403], ["C", 0.8333, 0.1667, 0.403], ["Si", 1.0, 0.5, 0.3633], ["Si", 0.1667, 0.8333, 0.3633], ["Si", 0.0, 0.0, 0.3633], ["Si", 0.1667, 0.3333, 0.3633], ["Si", 0.3333, 0.6667, 0.3633], ["Si", 0.3333, 0.1667, 0.3633], ["Si", 0.5, 0.5, 0.3633], ["Si", 0.6667, 0.8333, 0.3633], ["Si", 0.5, 1.0, 0.3633], ["Si", 0.6667, 0.3333, 0.3633], ["Si", 0.8333, 0.6667, 0.3633], ["Si", 0.8333, 0.1667, 0.3633], ["C", 0.1667, 0.6667, 0.3501], ["C", 0.3333, 0.0, 0.3501], ["C", 0.1667, 0.1667, 0.3501], ["C", 0.3333, 0.5, 0.3501], ["C", 0.5, 0.8333, 0.3501], ["C", 0.5, 0.3333, 0.3501], ["C", 0.6667, 0.6667, 0.3501], ["C", 0.8333, 0.0, 0.3501], ["C", 0.6667, 0.1667, 0.3501], ["C", 0.8333, 0.5, 0.3501], ["C", 0.0, 0.8333, 0.3501], ["C", 0.0, 0.3333, 0.3501], ["H", 0.1667, 0.6667, 0.3277], ["H", 0.3333, 0.0, 0.3277], ["H", 0.1667, 0.1667, 0.3277], ["H", 0.3333, 0.5, 0.3277], ["H", 0.5, 0.8333, 0.3277], ["H", 0.5, 0.3333, 0.3277], ["H", 0.6667, 0.6667, 0.3277], ["H", 0.8333, 0.0, 0.3277], ["H", 0.6667, 0.1667, 0.3277], ["H", 0.8333, 0.5, 0.3277], ["H", 0.0, 0.8333, 0.3277], ["H", 0.0, 0.3333, 0.3277], ["Si", 0.9969, 0.5033, 0.9989], ["Si", 0.1639, 0.8304, 0.0066], ["Si", 0.009, 0.0036, 0.0001], ["Si", 0.1713, 0.3362, 0.9983], ["Si", 0.331, 0.6668, 0.9982], ["Si", 0.3363, 0.1725, 0.0001], ["Si", 0.5054, 0.5081, 0.9986], ["Si", 0.6702, 0.8376, 0.9996], ["Si", 0.4986, 0.9988, 0.9984], ["Si", 0.6677, 0.3326, 0.9995], ["Si", 0.835, 0.6724, 0.0003], ["Si", 0.8383, 0.1683, 0.999], ["C", 0.1661, 0.6639, 0.014], ["C", 0.3345, 0.0027, 0.0133], ["C", 0.1707, 0.1713, 0.0135], ["C", 0.3359, 0.5034, 0.0124], ["C", 0.4988, 0.8338, 0.0123], ["C", 0.5029, 0.3376, 0.0126], ["C", 0.669, 0.6709, 0.0135], ["C", 0.8393, 0.0029, 0.0128], ["C", 0.667, 0.1648, 0.0124], ["C", 0.832, 0.5022, 0.0131], ["C", 0.9995, 0.8347, 0.0152], ["C", 0.0029, 0.3375, 0.012], ["Si", 0.1666, 0.6655, 0.0533], ["Si", 0.3338, 0.0006, 0.0531], ["Si", 0.1673, 0.1681, 0.0527], ["Si", 0.3339, 0.5007, 0.052], ["Si", 0.4998, 0.8333, 0.0521], ["Si", 0.5005, 0.3345, 0.0523], ["Si", 0.6666, 0.6671, 0.0526], ["Si", 0.8345, 0.0007, 0.0524], ["Si", 0.6667, 0.166, 0.0522], ["Si", 0.8328, 0.5, 0.0525], ["Si", 0.9994, 0.8334, 0.0539], ["Si", 0.0006, 0.3341, 0.0519], ["C", 0.1667, 0.5, 0.0659], ["C", 0.3333, 0.8333, 0.0659], ["C", 0.1667, 1.0, 0.0659], ["C", 0.3333, 0.3333, 0.0659], ["C", 0.5, 0.6667, 0.0659], ["C", 0.5, 0.1667, 0.0659], ["C", 0.6667, 0.5, 0.0659], ["C", 0.8333, 0.8333, 0.0659], ["C", 0.6667, 1.0, 0.0659], ["C", 0.8333, 0.3333, 0.0659], ["C", 0.0, 0.6667, 0.0659], ["C", 0.0, 0.1667, 0.0659], ["Si", 0.1667, 0.5, 0.1056], ["Si", 0.3333, 0.8333, 0.1056], ["Si", 0.1667, 1.0, 0.1056], ["Si", 0.3333, 0.3333, 0.1056], ["Si", 0.5, 0.6667, 0.1056], ["Si", 0.5, 0.1667, 0.1056], ["Si", 0.6667, 0.5, 0.1056], ["Si", 0.8333, 0.8333, 0.1056], ["Si", 0.6667, 1.0, 0.1056], ["Si", 0.8333, 0.3333, 0.1056], ["Si", 0.0, 0.6667, 0.1056], ["Si", 0.0, 0.1667, 0.1056], ["C", 0.1667, 0.6667, 0.1188], ["C", 0.3333, 0.0, 0.1188], ["C", 0.1667, 0.1667, 0.1188], ["C", 0.3333, 0.5, 0.1188], ["C", 0.5, 0.8333, 0.1188], ["C", 0.5, 0.3333, 0.1188], ["C", 0.6667, 0.6667, 0.1188], ["C", 0.8333, 0.0, 0.1188], ["C", 0.6667, 0.1667, 0.1188], ["C", 0.8333, 0.5, 0.1188], ["C", 0.0, 0.8333, 0.1188], ["C", 0.0, 0.3333, 0.1188], ["Si", 0.1667, 0.6667, 0.1584], ["Si", 0.3333, 0.0, 0.1584], ["Si", 0.1667, 0.1667, 0.1584], ["Si", 0.3333, 0.5, 0.1584], ["Si", 0.5, 0.8333, 0.1584], ["Si", 0.5, 0.3333, 0.1584], ["Si", 0.6667, 0.6667, 0.1584], ["Si", 0.8333, 0.0, 0.1584], ["Si", 0.6667, 0.1667, 0.1584], ["Si", 0.8333, 0.5, 0.1584], ["Si", 0.0, 0.8333, 0.1584], ["Si", 0.0, 0.3333, 0.1584], ["C", 1.0, 0.5, 0.1714], ["C", 0.1667, 0.8333, 0.1714], ["C", 0.0, 0.0, 0.1714], ["C", 0.1667, 0.3333, 0.1714], ["C", 0.3333, 0.6667, 0.1714], ["C", 0.3333, 0.1667, 0.1714], ["C", 0.5, 0.5, 0.1714], ["C", 0.6667, 0.8333, 0.1714], ["C", 0.5, 1.0, 0.1714], ["C", 0.6667, 0.3333, 0.1714], ["C", 0.8333, 0.6667, 0.1714], ["C", 0.8333, 0.1667, 0.1714], ["Si", 1.0, 0.5, 0.2111], ["Si", 0.1667, 0.8333, 0.2111], ["Si", 0.0, 0.0, 0.2111], ["Si", 0.1667, 0.3333, 0.2111], ["Si", 0.3333, 0.6667, 0.2111], ["Si", 0.3333, 0.1667, 0.2111], ["Si", 0.5, 0.5, 0.2111], ["Si", 0.6667, 0.8333, 0.2111], ["Si", 0.5, 1.0, 0.2111], ["Si", 0.6667, 0.3333, 0.2111], ["Si", 0.8333, 0.6667, 0.2111], ["Si", 0.8333, 0.1667, 0.2111], ["C", 0.1667, 0.6667, 0.2243], ["C", 0.3333, 0.0, 0.2243], ["C", 0.1667, 0.1667, 0.2243], ["C", 0.3333, 0.5, 0.2243], ["C", 0.5, 0.8333, 0.2243], ["C", 0.5, 0.3333, 0.2243], ["C", 0.6667, 0.6667, 0.2243], ["C", 0.8333, 0.0, 0.2243], ["C", 0.6667, 0.1667, 0.2243], ["C", 0.8333, 0.5, 0.2243], ["C", 0.0, 0.8333, 0.2243], ["C", 0.0, 0.3333, 0.2243], ["H", 0.1667, 0.6667, 0.2468], ["H", 0.3333, 0.0, 0.2468], ["H", 0.1667, 0.1667, 0.2468], ["H", 0.3333, 0.5, 0.2468], ["H", 0.5, 0.8333, 0.2468], ["H", 0.5, 0.3333, 0.2468], ["H", 0.6667, 0.6667, 0.2468], ["H", 0.8333, 0.0, 0.2468], ["H", 0.6667, 0.1667, 0.2468], ["H", 0.8333, 0.5, 0.2468], ["H", 0.0, 0.8333, 0.2468], ["H", 0.0, 0.3333, 0.2468], ["La", 0.2837, 0.0242, 0.6411], ["O", 0.2972, 0.8301, 0.6729], ["La", 0.2111, 0.4285, 0.7772], ["O", 0.6554, 0.9338, 0.9095], ["O", 0.4526, 0.202, 0.734], ["O", 0.1797, 0.9681, 0.8429], ["Ca", 0.8633, 0.8178, 0.811], ["O", 0.3122, 0.6633, 0.9643], ["O", 0.5396, 0.5162, 0.6096], ["O", 0.4926, 0.8484, 0.7292], ["Ca", 0.6975, 0.1824, 0.6395], ["La", 0.6457, 0.3609, 0.6982], ["O", 0.4984, 0.2614, 0.7963], ["O", 0.8419, 0.167, 0.9649], ["Ca", 0.3709, 0.3456, 0.9372], ["Ca", 0.9646, 0.3356, 0.7135], ["O", 0.8871, 0.6801, 0.6587], ["O", 0.775, 0.914, 0.7821], ["O", 0.6539, 0.0876, 0.7909], ["La", 0.4873, 0.8068, 0.6402], ["O", 0.429, 0.7811, 0.8409], ["Ca", 0.5422, 0.4779, 0.8079], ["O", 0.6706, 0.3263, 0.9655], ["Ca", 0.9948, 0.7734, 0.6993], ["O", 0.9941, 0.5201, 0.9652], ["O", 0.7273, 0.9621, 0.6617], ["Ca", 0.4171, 0.0091, 0.708], ["O", 0.0357, 0.9941, 0.967], ["La", 0.5084, 0.8338, 0.7792], ["O", 0.4739, 0.5844, 0.775], ["La", 0.5595, 0.5118, 0.8779], ["O", 0.5052, 0.1621, 0.6699], ["O", 0.7575, 0.6916, 0.9039], ["O", 0.0473, 0.6344, 0.8612], ["O", 0.8927, 0.3665, 0.9104], ["O", 0.7469, 0.4901, 0.7441], ["O", 0.49, 0.4441, 0.7001], ["La", 0.6807, 0.14, 0.9332], ["La", 0.6639, 0.9179, 0.8629], ["O", 0.5149, 0.5211, 0.9646], ["La", 0.2483, 0.2352, 0.7086], ["O", 0.324, 0.5758, 0.6636], ["O", 0.3151, 0.6602, 0.6088], ["O", 0.7271, 0.6245, 0.8395], ["O", 0.3407, 0.1958, 0.6088], ["O", 0.069, 0.901, 0.9134], ["Ca", 0.8344, 0.8473, 0.6387], ["O", 0.1202, 0.1671, 0.7893], ["O", 0.2186, 0.6432, 0.7831], ["O", 0.3366, 0.1645, 0.9659], ["O", 0.4951, 0.998, 0.6115], ["La", 0.8764, 0.1516, 0.8028], ["La", 0.1058, 0.5804, 0.6451], ["Ca", 0.1607, 0.1762, 0.8379], ["La", 0.9709, 0.8085, 0.8718], ["O", 0.7122, 0.1459, 0.851], ["O", 0.9673, 0.5038, 0.6076], ["O", 0.8361, 0.1612, 0.6087], ["Ca", 0.1194, 0.4608, 0.9371], ["La", 0.1999, 0.7783, 0.8222], ["La", 0.9879, 0.5968, 0.7605], ["Ca", 0.2781, 0.5393, 0.8582], ["La", 0.2994, 0.6451, 0.707], ["Ca", 0.9656, 0.9574, 0.7511], ["La", 0.7925, 0.5141, 0.934], ["La", 0.8948, 0.3838, 0.863], ["O", 0.8097, 0.8023, 0.72], ["O", 0.6635, 0.8199, 0.6085], ["O", 0.1673, 0.9772, 0.7259], ["O", 0.9438, 0.3587, 0.7727], ["Ca", 0.6607, 0.258, 0.7613], ["O", 0.8494, 0.6937, 0.9665], ["O", 0.9816, 0.1319, 0.7206], ["O", 0.9426, 0.349, 0.6651], ["O", 0.0623, 0.3454, 0.8415], ["O", 0.2099, 0.4248, 0.7297], ["O", 0.1823, 0.3361, 0.9644], ["O", 0.3744, 0.4075, 0.8423], ["Ca", 0.5189, 0.1093, 0.824], ["O", 0.1652, 0.3478, 0.6103], ["O", 0.6738, 0.8439, 0.966], ["O", 0.0605, 0.6021, 0.7147], ["Ca", 0.8532, 0.8813, 0.9368], ["O", 0.1972, 0.1785, 0.6635], ["La", 0.2895, 0.0836, 0.7718], ["Ca", 0.7672, 0.5349, 0.6233], ["Ca", 0.0032, 0.1906, 0.64], ["O", 0.0286, 0.805, 0.7849], ["O", 0.4805, 0.9953, 0.9642], ["Ca", 0.3531, 0.3956, 0.6384], ["O", 0.3672, 0.947, 0.7926], ["O", 0.0041, 0.0024, 0.6108], ["O", 0.8977, 0.9783, 0.8463], ["O", 0.357, 0.5213, 0.904], ["O", 0.5728, 0.3591, 0.9082], ["O", 0.1609, 0.8238, 0.6105], ["Ca", 0.4988, 0.7103, 0.9363], ["Ca", 0.6149, 0.6001, 0.7363], ["O", 0.7133, 0.1929, 0.7179], ["La", 0.7426, 0.983, 0.7089], ["La", 0.2144, 0.9364, 0.9481], ["O", 0.6601, 0.3163, 0.6084]]}, "structure_after_r2scan": {"lattice_angstrom": [[9.228, 5.328, 0.0], [-9.228, 5.328, 0.0], [0.0, 0.0, 47.703]], "sites_fractional": [["Si", 0.9954, 0.4992, 0.5737], ["Si", 0.1668, 0.8291, 0.5759], ["Si", 0.9996, 0.0021, 0.5764], ["Si", 0.1664, 0.336, 0.5761], ["Si", 0.3287, 0.6627, 0.5747], ["Si", 0.3325, 0.1705, 0.5751], ["Si", 0.5053, 0.4992, 0.5757], ["Si", 0.6673, 0.8334, 0.5749], ["Si", 0.4975, 0.9977, 0.5765], ["Si", 0.658, 0.3214, 0.5747], ["Si", 0.8339, 0.669, 0.5641], ["Si", 0.8331, 0.1646, 0.5751], ["C", 0.1638, 0.6643, 0.5609], ["C", 0.3318, 0.9998, 0.5627], ["C", 0.1644, 0.1674, 0.5621], ["C", 0.3363, 0.4994, 0.5623], ["C", 0.4983, 0.8316, 0.5624], ["C", 0.4995, 0.3323, 0.561], ["C", 0.6658, 0.6674, 0.5604], ["C", 0.8334, 0.9984, 0.5616], ["C", 0.6646, 0.1614, 0.5615], ["C", 0.8265, 0.4963, 0.5607], ["C", 0.0028, 0.8358, 0.5617], ["C", 0.9989, 0.3339, 0.5617], ["Si", 0.1669, 0.6663, 0.5218], ["Si", 0.3337, 0.9999, 0.5227], ["Si", 0.1659, 0.1673, 0.5225], ["Si", 0.3336, 0.499, 0.5225], ["Si", 0.4999, 0.8339, 0.5225], ["Si", 0.4991, 0.3325, 0.5219], ["Si", 0.6652, 0.6666, 0.5206], ["Si", 0.8335, 0.0004, 0.5222], ["Si", 0.6653, 0.1648, 0.5222], ["Si", 0.8316, 0.4981, 0.5206], ["Si", 0.0018, 0.8353, 0.521], ["Si", 0.0006, 0.3334, 0.5222], ["C", 0.1667, 0.5, 0.5086], ["C", 0.3333, 0.8333, 0.5086], ["C", 0.1667, 1.0, 0.5086], ["C", 0.3333, 0.3333, 0.5086], ["C", 0.5, 0.6667, 0.5086], ["C", 0.5, 0.1667, 0.5086], ["C", 0.6667, 0.5, 0.5086], ["C", 0.8333, 0.8333, 0.5086], ["C", 0.6667, 1.0, 0.5086], ["C", 0.8333, 0.3333, 0.5086], ["C", 0.0, 0.6667, 0.5086], ["C", 0.0, 0.1667, 0.5086], ["Si", 0.1667, 0.5, 0.4689], ["Si", 0.3333, 0.8333, 0.4689], ["Si", 0.1667, 1.0, 0.4689], ["Si", 0.3333, 0.3333, 0.4689], ["Si", 0.5, 0.6667, 0.4689], ["Si", 0.5, 0.1667, 0.4689], ["Si", 0.6667, 0.5, 0.4689], ["Si", 0.8333, 0.8333, 0.4689], ["Si", 0.6667, 1.0, 0.4689], ["Si", 0.8333, 0.3333, 0.4689], ["Si", 0.0, 0.6667, 0.4689], ["Si", 0.0, 0.1667, 0.4689], ["C", 0.1667, 0.6667, 0.4557], ["C", 0.3333, 0.0, 0.4557], ["C", 0.1667, 0.1667, 0.4557], ["C", 0.3333, 0.5, 0.4557], ["C", 0.5, 0.8333, 0.4557], ["C", 0.5, 0.3333, 0.4557], ["C", 0.6667, 0.6667, 0.4557], ["C", 0.8333, 0.0, 0.4557], ["C", 0.6667, 0.1667, 0.4557], ["C", 0.8333, 0.5, 0.4557], ["C", 0.0, 0.8333, 0.4557], ["C", 0.0, 0.3333, 0.4557], ["Si", 0.1667, 0.6667, 0.4161], ["Si", 0.3333, 0.0, 0.4161], ["Si", 0.1667, 0.1667, 0.4161], ["Si", 0.3333, 0.5, 0.4161], ["Si", 0.5, 0.8333, 0.4161], ["Si", 0.5, 0.3333, 0.4161], ["Si", 0.6667, 0.6667, 0.4161], ["Si", 0.8333, 0.0, 0.4161], ["Si", 0.6667, 0.1667, 0.4161], ["Si", 0.8333, 0.5, 0.4161], ["Si", 0.0, 0.8333, 0.4161], ["Si", 0.0, 0.3333, 0.4161], ["C", 1.0, 0.5, 0.403], ["C", 0.1667, 0.8333, 0.403], ["C", 0.0, 0.0, 0.403], ["C", 0.1667, 0.3333, 0.403], ["C", 0.3333, 0.6667, 0.403], ["C", 0.3333, 0.1667, 0.403], ["C", 0.5, 0.5, 0.403], ["C", 0.6667, 0.8333, 0.403], ["C", 0.5, 1.0, 0.403], ["C", 0.6667, 0.3333, 0.403], ["C", 0.8333, 0.6667, 0.403], ["C", 0.8333, 0.1667, 0.403], ["Si", 1.0, 0.5, 0.3633], ["Si", 0.1667, 0.8333, 0.3633], ["Si", 0.0, 0.0, 0.3633], ["Si", 0.1667, 0.3333, 0.3633], ["Si", 0.3333, 0.6667, 0.3633], ["Si", 0.3333, 0.1667, 0.3633], ["Si", 0.5, 0.5, 0.3633], ["Si", 0.6667, 0.8333, 0.3633], ["Si", 0.5, 1.0, 0.3633], ["Si", 0.6667, 0.3333, 0.3633], ["Si", 0.8333, 0.6667, 0.3633], ["Si", 0.8333, 0.1667, 0.3633], ["C", 0.1667, 0.6667, 0.3501], ["C", 0.3333, 0.0, 0.3501], ["C", 0.1667, 0.1667, 0.3501], ["C", 0.3333, 0.5, 0.3501], ["C", 0.5, 0.8333, 0.3501], ["C", 0.5, 0.3333, 0.3501], ["C", 0.6667, 0.6667, 0.3501], ["C", 0.8333, 0.0, 0.3501], ["C", 0.6667, 0.1667, 0.3501], ["C", 0.8333, 0.5, 0.3501], ["C", 0.0, 0.8333, 0.3501], ["C", 0.0, 0.3333, 0.3501], ["H", 0.1667, 0.6667, 0.3277], ["H", 0.3333, 0.0, 0.3277], ["H", 0.1667, 0.1667, 0.3277], ["H", 0.3333, 0.5, 0.3277], ["H", 0.5, 0.8333, 0.3277], ["H", 0.5, 0.3333, 0.3277], ["H", 0.6667, 0.6667, 0.3277], ["H", 0.8333, 0.0, 0.3277], ["H", 0.6667, 0.1667, 0.3277], ["H", 0.8333, 0.5, 0.3277], ["H", 0.0, 0.8333, 0.3277], ["H", 0.0, 0.3333, 0.3277], ["Si", 0.9958, 0.5035, 0.999], ["Si", 0.1673, 0.8312, 0.0118], ["Si", 0.004, 0.0046, 1.0], ["Si", 0.1747, 0.3346, 0.9987], ["Si", 0.3322, 0.6656, 0.9983], ["Si", 0.3324, 0.1669, 0.9998], ["Si", 0.5052, 0.5048, 0.9983], ["Si", 0.667, 0.8344, 0.9993], ["Si", 0.4974, 0.9952, 0.9988], ["Si", 0.6648, 0.3293, 0.9996], ["Si", 0.8349, 0.6701, 0.9997], ["Si", 0.8356, 0.1673, 0.9982], ["C", 0.1657, 0.6636, 0.0138], ["C", 0.3346, 0.0009, 0.0139], ["C", 0.1685, 0.168, 0.0136], ["C", 0.3371, 0.5024, 0.0124], ["C", 0.4984, 0.8318, 0.0126], ["C", 0.4998, 0.3336, 0.0122], ["C", 0.6695, 0.6692, 0.013], ["C", 0.8355, 0.0016, 0.0124], ["C", 0.666, 0.1632, 0.0123], ["C", 0.8304, 0.5002, 0.0129], ["C", 0.0011, 0.835, 0.0142], ["C", 0.0033, 0.3368, 0.0111], ["Si", 0.1665, 0.6643, 0.0539], ["Si", 0.3351, 0.0017, 0.0539], ["Si", 0.167, 0.1678, 0.0527], ["Si", 0.3348, 0.5007, 0.0519], ["Si", 0.5003, 0.8327, 0.0521], ["Si", 0.4996, 0.334, 0.0521], ["Si", 0.6663, 0.6663, 0.0523], ["Si", 0.8337, 0.001, 0.0521], ["Si", 0.667, 0.1655, 0.0521], ["Si", 0.8318, 0.4992, 0.0524], ["Si", 0.9986, 0.8336, 0.0541], ["Si", 0.0003, 0.3336, 0.0516], ["C", 0.1667, 0.5, 0.0659], ["C", 0.3333, 0.8333, 0.0659], ["C", 0.1667, 1.0, 0.0659], ["C", 0.3333, 0.3333, 0.0659], ["C", 0.5, 0.6667, 0.0659], ["C", 0.5, 0.1667, 0.0659], ["C", 0.6667, 0.5, 0.0659], ["C", 0.8333, 0.8333, 0.0659], ["C", 0.6667, 1.0, 0.0659], ["C", 0.8333, 0.3333, 0.0659], ["C", 0.0, 0.6667, 0.0659], ["C", 0.0, 0.1667, 0.0659], ["Si", 0.1667, 0.5, 0.1056], ["Si", 0.3333, 0.8333, 0.1056], ["Si", 0.1667, 1.0, 0.1056], ["Si", 0.3333, 0.3333, 0.1056], ["Si", 0.5, 0.6667, 0.1056], ["Si", 0.5, 0.1667, 0.1056], ["Si", 0.6667, 0.5, 0.1056], ["Si", 0.8333, 0.8333, 0.1056], ["Si", 0.6667, 1.0, 0.1056], ["Si", 0.8333, 0.3333, 0.1056], ["Si", 0.0, 0.6667, 0.1056], ["Si", 0.0, 0.1667, 0.1056], ["C", 0.1667, 0.6667, 0.1188], ["C", 0.3333, 0.0, 0.1188], ["C", 0.1667, 0.1667, 0.1188], ["C", 0.3333, 0.5, 0.1188], ["C", 0.5, 0.8333, 0.1188], ["C", 0.5, 0.3333, 0.1188], ["C", 0.6667, 0.6667, 0.1188], ["C", 0.8333, 0.0, 0.1188], ["C", 0.6667, 0.1667, 0.1188], ["C", 0.8333, 0.5, 0.1188], ["C", 0.0, 0.8333, 0.1188], ["C", 0.0, 0.3333, 0.1188], ["Si", 0.1667, 0.6667, 0.1584], ["Si", 0.3333, 0.0, 0.1584], ["Si", 0.1667, 0.1667, 0.1584], ["Si", 0.3333, 0.5, 0.1584], ["Si", 0.5, 0.8333, 0.1584], ["Si", 0.5, 0.3333, 0.1584], ["Si", 0.6667, 0.6667, 0.1584], ["Si", 0.8333, 0.0, 0.1584], ["Si", 0.6667, 0.1667, 0.1584], ["Si", 0.8333, 0.5, 0.1584], ["Si", 0.0, 0.8333, 0.1584], ["Si", 0.0, 0.3333, 0.1584], ["C", 1.0, 0.5, 0.1714], ["C", 0.1667, 0.8333, 0.1714], ["C", 0.0, 0.0, 0.1714], ["C", 0.1667, 0.3333, 0.1714], ["C", 0.3333, 0.6667, 0.1714], ["C", 0.3333, 0.1667, 0.1714], ["C", 0.5, 0.5, 0.1714], ["C", 0.6667, 0.8333, 0.1714], ["C", 0.5, 1.0, 0.1714], ["C", 0.6667, 0.3333, 0.1714], ["C", 0.8333, 0.6667, 0.1714], ["C", 0.8333, 0.1667, 0.1714], ["Si", 1.0, 0.5, 0.2111], ["Si", 0.1667, 0.8333, 0.2111], ["Si", 0.0, 0.0, 0.2111], ["Si", 0.1667, 0.3333, 0.2111], ["Si", 0.3333, 0.6667, 0.2111], ["Si", 0.3333, 0.1667, 0.2111], ["Si", 0.5, 0.5, 0.2111], ["Si", 0.6667, 0.8333, 0.2111], ["Si", 0.5, 1.0, 0.2111], ["Si", 0.6667, 0.3333, 0.2111], ["Si", 0.8333, 0.6667, 0.2111], ["Si", 0.8333, 0.1667, 0.2111], ["C", 0.1667, 0.6667, 0.2243], ["C", 0.3333, 0.0, 0.2243], ["C", 0.1667, 0.1667, 0.2243], ["C", 0.3333, 0.5, 0.2243], ["C", 0.5, 0.8333, 0.2243], ["C", 0.5, 0.3333, 0.2243], ["C", 0.6667, 0.6667, 0.2243], ["C", 0.8333, 0.0, 0.2243], ["C", 0.6667, 0.1667, 0.2243], ["C", 0.8333, 0.5, 0.2243], ["C", 0.0, 0.8333, 0.2243], ["C", 0.0, 0.3333, 0.2243], ["H", 0.1667, 0.6667, 0.2468], ["H", 0.3333, 0.0, 0.2468], ["H", 0.1667, 0.1667, 0.2468], ["H", 0.3333, 0.5, 0.2468], ["H", 0.5, 0.8333, 0.2468], ["H", 0.5, 0.3333, 0.2468], ["H", 0.6667, 0.6667, 0.2468], ["H", 0.8333, 0.0, 0.2468], ["H", 0.6667, 0.1667, 0.2468], ["H", 0.8333, 0.5, 0.2468], ["H", 0.0, 0.8333, 0.2468], ["H", 0.0, 0.3333, 0.2468], ["La", 0.277, 0.0124, 0.641], ["O", 0.2707, 0.8049, 0.6727], ["La", 0.2009, 0.3975, 0.7774], ["O", 0.6471, 0.9192, 0.9098], ["O", 0.4452, 0.173, 0.7346], ["O", 0.1793, 0.942, 0.8424], ["Ca", 0.8517, 0.783, 0.8096], ["O", 0.311, 0.6612, 0.9648], ["O", 0.5399, 0.5123, 0.6093], ["O", 0.4808, 0.8198, 0.7292], ["Ca", 0.6946, 0.1745, 0.6395], ["La", 0.6294, 0.3271, 0.701], ["O", 0.486, 0.2217, 0.7978], ["O", 0.8403, 0.1726, 0.9637], ["Ca", 0.3723, 0.3307, 0.9376], ["Ca", 0.9581, 0.3115, 0.7122], ["O", 0.8996, 0.6828, 0.6556], ["O", 0.7648, 0.8785, 0.7801], ["O", 0.6437, 0.0513, 0.7917], ["La", 0.4857, 0.8009, 0.6401], ["O", 0.4266, 0.758, 0.8396], ["Ca", 0.5386, 0.444, 0.8058], ["O", 0.6649, 0.3201, 0.9656], ["Ca", 0.9966, 0.7508, 0.6981], ["O", 0.993, 0.5231, 0.9651], ["O", 0.7211, 0.9553, 0.6624], ["Ca", 0.3934, 0.9745, 0.7085], ["O", 0.0176, 0.9927, 0.9664], ["La", 0.4973, 0.798, 0.78], ["O", 0.4614, 0.5511, 0.7747], ["La", 0.5611, 0.4777, 0.8763], ["O", 0.4943, 0.1336, 0.6708], ["O", 0.7561, 0.6742, 0.9026], ["O", 0.027, 0.6093, 0.8602], ["O", 0.8703, 0.3395, 0.9104], ["O", 0.729, 0.462, 0.7491], ["O", 0.4804, 0.4209, 0.7009], ["La", 0.6521, 0.1236, 0.9323], ["La", 0.6555, 0.8869, 0.8638], ["O", 0.5162, 0.5128, 0.9641], ["La", 0.239, 0.2097, 0.7091], ["O", 0.3303, 0.5701, 0.6631], ["O", 0.3137, 0.6582, 0.6086], ["O", 0.7185, 0.5916, 0.8375], ["O", 0.3393, 0.1886, 0.6089], ["O", 0.0676, 0.8956, 0.9136], ["Ca", 0.8362, 0.8494, 0.6407], ["O", 0.113, 0.1373, 0.7892], ["O", 0.2094, 0.6115, 0.783], ["O", 0.3228, 0.1434, 0.9658], ["O", 0.495, 0.9941, 0.6113], ["La", 0.8655, 0.116, 0.8035], ["La", 0.1058, 0.5747, 0.6448], ["Ca", 0.162, 0.151, 0.8373], ["La", 0.969, 0.7912, 0.8712], ["O", 0.7088, 0.1166, 0.8505], ["O", 0.9665, 0.5056, 0.6069], ["O", 0.8354, 0.1589, 0.6086], ["Ca", 0.0413, 0.3747, 0.9427], ["La", 0.1901, 0.7456, 0.8219], ["La", 0.9741, 0.563, 0.7612], ["Ca", 0.2833, 0.5121, 0.8576], ["La", 0.2887, 0.6172, 0.7073], ["Ca", 0.9581, 0.9278, 0.7499], ["La", 0.7857, 0.5036, 0.9342], ["La", 0.8913, 0.3554, 0.8628], ["O", 0.8053, 0.7749, 0.718], ["O", 0.6669, 0.8157, 0.6088], ["O", 0.1624, 0.9525, 0.7251], ["O", 0.9307, 0.3281, 0.7755], ["Ca", 0.6518, 0.225, 0.7633], ["O", 0.8576, 0.6952, 0.9658], ["O", 0.973, 0.1048, 0.7205], ["O", 0.9433, 0.3406, 0.6643], ["O", 0.0628, 0.3191, 0.8429], ["O", 0.1971, 0.3968, 0.7293], ["O", 0.1901, 0.3284, 0.9649], ["O", 0.3733, 0.379, 0.8409], ["Ca", 0.5059, 0.0682, 0.8251], ["O", 0.1683, 0.3454, 0.6102], ["O", 0.665, 0.8349, 0.9656], ["O", 0.0447, 0.5723, 0.715], ["Ca", 0.837, 0.8706, 0.9357], ["O", 0.1918, 0.1673, 0.6633], ["La", 0.2783, 0.0496, 0.7729], ["Ca", 0.7717, 0.5373, 0.6215], ["Ca", 0.0045, 0.1879, 0.6392], ["O", 0.0259, 0.7774, 0.7849], ["O", 0.4735, 0.9877, 0.9649], ["Ca", 0.355, 0.3866, 0.6389], ["O", 0.3576, 0.9123, 0.7921], ["O", 0.9998, 0.9959, 0.6105], ["O", 0.8881, 0.9432, 0.8452], ["O", 0.3851, 0.5092, 0.9005], ["O", 0.5703, 0.3273, 0.9093], ["O", 0.1598, 0.8209, 0.6097], ["Ca", 0.4854, 0.688, 0.9365], ["Ca", 0.6103, 0.5799, 0.7366], ["O", 0.7139, 0.1727, 0.7193], ["La", 0.7328, 0.9586, 0.7102], ["La", 0.1721, 0.9039, 0.9514], ["O", 0.6619, 0.3161, 0.6087]]}, "definitions": "The barrier for holes is the channel's valence edge less the insulator's, and that for electrons is the insulator's conduction edge less the channel's. By our own rule, the glass's valence edge passes over one filled level for every 20 anions, which in oxides usually puts it 0.2 to 0.7 eV under the highest, and with nitrogen can put it further. Its conduction edge passes over up to as many empty levels that are spread over fewer than ten atoms.", "run_times": ["r²SCAN and HSE06 on the channel's crystal (8 atoms): 8 s on 16 vCPUs (Intel Xeon).", "melt, quench and vibrations of the glass with PET-MAD, 6 runs (99 atoms): 1,906 to 2,664 s each on 4 vCPUs (AMD EPYC).", "r²SCAN relaxation of the glass in the DFT code, 6 runs (99 atoms): 201 to 595 s each on 16 vCPUs (AMD EPYC).", "levels of the glass in the DFT code, once with HSE06 and twice with dielectric-dependent PBE0, 6 runs (99 atoms): 333 to 953 s each on 16 vCPUs (AMD EPYC, Intel Xeon).", "melt and quench of the insulator on the channel with PET-MAD, 10 runs (270 atoms): 987 to 1,570 s each on 16 vCPUs (AMD EPYC, Intel Xeon).", "r²SCAN relaxation of the stack in the DFT code, 10 runs (366 atoms): 241 to 545 s each on 16 vCPUs (AMD EPYC, Intel Xeon)."]}